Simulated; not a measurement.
{"formula": "Y4CoAu", "space_group": "P-1", "property": "relaxed structure and formation energy", "method": {"name": "r²SCAN", "program": "our DFT code", "known_error": "On magnetic metals in our tests, it missed measured formation enthalpies by 0.08 eV per atom and volumes by 2% on average. Its competing phases and elements may have used any of our builds. Put on one zero, their energies agreed within 0.13 meV per atom in nine of ten, but about one magnetic run in fifty ended in another state."}, "notes": ["A learned potential took the relaxation's first steps, and DFT finished it. No distortion of lower symmetry was looked for, except any that an order of spins or orbitals brings, so the crystal may be unstable against one.", "The values with spin–orbit coupling rest on a further run, with no atom moved and the spins started along c. All the others leave it out. In our tests on six compounds, our DFT code and VASP differed by 0.01 eV per atom on average in the coupling's effect on the formation energy.", "The hull is built from a list of measured and predicted phases of these elements, in the same method. Most of those were relaxed by a learned potential and then loosely by DFT, which in a few left the potential's cell as it was.", "In our tests the cohesive energies of 22 transition metals missed by 0.4 eV per atom on average, and a compound carries its elements' errors in proportion.", "The states at the Fermi level are averaged over about 0.1 eV.", "A label such as Y1 counts that element's sites, in the structure's order.", "The formation energy is relative to hcp Y (ferromagnetic in r²SCAN, unlike the real metal; the moments lower that metal by about 40 meV per Y atom), ferromagnetic fcc Co (lower in r²SCAN than its usual form) and fcc Au.", "Our list of phases has no other structure of this formula, so none was compared.", "r²SCAN puts the magnetic metals Cr, Fe and Co too low in energy beside many of their compounds, so one that has been made can seem unstable, most of all where that element is among its competing phases. In our tests, the formation energies of CoSb, Co₂P, Zr₂Co, HfCo₂, FeGe, FeSi and Cr₃Si lay about 0.1 to 0.2 eV per atom above measured ones, but those of Pt's alloys with Cr or Fe (CrPt₃, FePt, FePt₃ and Fe₃Pt) lay about as far below.", "r²SCAN can give a metal moments that are too large, or that the real one lacks, and can choose the wrong order."], "caution": "Some of these results are doubtful; see the notes after them.", "structure": {"cell": {"a": 6.274, "b": 7.37, "c": 7.765, "alpha": 109.77, "beta": 100.64, "gamma": 104.75}, "sites": [["Y", "2i", 0.017, 0.36, 0.2302], ["Y", "2i", 0.1851, 0.8546, 0.2735], ["Y", "2i", 0.3682, 0.1612, 0.9696], ["Y", "2i", 0.3823, 0.3821, 0.6547], ["Co", "2i", 0.2498, 0.5053, 1], ["Au", "2i", 0.3694, 0.783, 0.6244]], "relaxed_in": "r²SCAN", "before_relaxation": {"source": "a calculated one from the Alexandria database", "space_group": "C2/c", "cell": {"a": 8.843, "b": 13.334, "c": 6.139, "beta": 120.74}, "sites": [["Y", "8f", 0.1184, 0.1779, 0.09], ["Y", "8f", 0.2176, 0.4366, 0.3022], ["Co", "4e", 0, 0.0004, 0.25], ["Au", "4e", 0, 0.6316, 0.25]]}}, "values": {"formation_energy_eV_per_atom": -0.326, "energy_above_hull_meV_per_atom": 68, "cohesive_energy_eV_per_atom": 4.43, "band_gap_eV": 0.0, "states_at_fermi_level_per_eV_per_atom": 0.72, "unenhanced_sommerfeld_coefficient_mJ_per_K2_per_mol_of_atoms": 1.71, "density_g_per_cm3": 6.51, "volume_Å3_per_atom": 26.0, "magnetic_order": "antiferromagnetic", "kind_of_order_is_decided_in_this_method": true, "net_moment_μB_per_formula_unit": 0.0, "formation_energy_with_spin_orbit_eV_per_atom": -0.341, "band_gap_with_spin_orbit_eV": 0.0, "states_at_fermi_level_with_spin_orbit_per_eV_per_atom": 0.71, "dimensions_of_bonding": 3, "is_polar": false, "nearest_neighbours_Å": {"Y–Co": 2.77, "Y–Au": 2.96}, "neighbours": {"Y1": "2 Co at 2.81 and 2.82 Å, 2 Au at 2.96 and 3.39 Å and 7 Y at 3.41 to 3.59 Å", "Y2": "2 Co at 2.91 and 3.06 Å, 2 Au at 3.03 and 3.09 Å and 7 Y at 3.41 to 3.78 Å", "Y3": "2 Co at 2.77 and 2.87 Å, 2 Au at 3.11 and 3.15 Å and 7 Y at 3.33 to 3.66 Å", "Y4": "2 Co at 2.87 and 2.91 Å, 2 Au at 3.01 and 3.06 Å and 9 Y at 3.36 to 3.78 Å", "Co": "8 Y at 2.77 to 3.06 Å and 2 Co at 3.12 and 3.16 Å", "Au": "8 Y at 2.96 to 3.39 Å"}, "lowest_mixture_of_other_formulas": [{"formula": "Y2Au", "space_group": "Pnma", "share_of_atoms": 0.5, "formation_energy_eV_per_atom": -0.709, "structure_is_from": "the Materials Project"}, {"formula": "YCo", "space_group": "R-3m", "share_of_atoms": 0.333, "formation_energy_eV_per_atom": -0.116, "structure_is_from": "the Materials Project"}, {"formula": "Y", "share_of_atoms": 0.167}], "energy_above_that_mixture_meV_per_atom": 68}, "notes_on_the_results": {"notes": ["The crystal's relaxation began in space group C2/c with 12 atoms in the primitive cell, and didn't keep that symmetry.", "Against the structure on which the magnetic orders were first compared, the lowest one's relaxation strains the crystal by up to 8.2% and shifts atoms by up to 0.20 Å."]}, "run_times": {"relaxation_and_ground_state": ["The learned potential PET-OMat, first guess at the structure, which DFT may not use (12 atoms): 12 s on 4 vCPUs (AMD EPYC).", "Our DFT code, r²SCAN single point (12 atoms, 36 k-points, spin-polarised): 66 s on 4 vCPUs (Intel Xeon).", "Our DFT code, r²SCAN single point, 21 runs: from 9 s (12 atoms, 175 k-points, light settings) to 10 min (24 atoms, 168 k-points, spin-polarised) on 16 vCPUs, summing to 28 min.", "Our DFT code, r²SCAN relaxation, 5 runs (spin-polarised): from 43 s (24 atoms, 60 k-points, 4 steps) to 3.2 min (24 atoms, 72 k-points, 6 steps) on 16 vCPUs (AMD EPYC), summing to 8.6 min.", "Our DFT code, r²SCAN single point with band energies (24 atoms, 168 k-points, bands at 238 k-points, spin-polarised): 5.9 min on 16 vCPUs (AMD EPYC).", "Our DFT code, r²SCAN single point with density of states (24 atoms, 30 k-points, 240-point k-mesh for the density of states, spin-polarised): 87 s on 16 vCPUs (AMD EPYC).", "Our DFT code, r²SCAN+SOC single point with density of states (24 atoms, 30 k-points, 240-point k-mesh for the density of states): 6.5 min on 16 vCPUs (Intel Xeon).", "Together these used 14 vCPU-hours."]}}